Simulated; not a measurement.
{"formula": "Ni3Sb2Se2", "space_group": "C2/m", "property": "Bader charges", "method": {"name": "r²SCAN, with Bader's analysis of the density", "program": "our DFT code", "known_error": "In our tests on over 100 crystals, our DFT code's and VASP's mean charges of an element differed by 0.01 e in the median, and by about 0.3 e at most, in perchlorates, where our DFT code's match a calculation with all the electrons."}, "notes": ["Sites are numbered by element in the order of the structure's list, and are given only where an element's atoms differ by 0.05 e or more.", "A Bader charge is not an oxidation state: in a salt it's usually smaller, and in an alloy it also counts how the atoms share the space.", "Our own script averages the atoms' charges, and gives any maximum of the density on a bond between two like atoms of a non-metal or metalloid to those atoms.", "Electrons between the atoms, as in an electride, count as an atom's unless the density has a maximum there.", "The values leave out spin–orbit coupling."], "caution": "The crystal's structure or ground state is in some doubt; see the notes after the results.", "structure": {"cell": {"a": 11.918, "b": 3.844, "c": 6.373, "beta": 120.89}, "sites": [["Ni", "2a", 0, 0, 0], ["Ni", "4i", 0.261, 0, 0.2288], ["Sb", "4i", 0.3647, 0, 0.6975], ["Se", "4i", 0.1219, 0, 0.7896]], "relaxed_in": "r²SCAN", "starting_structure": "a calculated one from the Alexandria database"}, "values": {"mean_charges_e": {"Ni": 0.11, "Sb": 0.28, "Se": -0.44}, "charges_of_unlike_sites_e": {"Ni1": 0.05, "Ni2": 0.13}, "mean_basin_volumes_Å3": {"Ni": 12.0, "Sb": 22.6, "Se": 22.0}}, "ground_state": {"method": "r²SCAN", "program": "our DFT code", "energy_above_hull_meV_per_atom": 46, "magnetic_order": "none"}, "notes_on_the_results": {"notes": ["The remaining notes are on the crystal's structure and ground state.", "Learned potentials relaxed some other structures of this formula and put them higher, and DFT didn't calculate them, so one may still be lower."]}, "run_times": {"this_property": ["Our DFT code, r²SCAN single point with Bader charges (7 atoms, 784 k-points): 13 s on 16 vCPUs (AMD EPYC)."]}}